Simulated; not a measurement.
{"conductor": "Mo (bcc)", "grain_boundary": "asymmetric 52.2° boundary (3 -4 0)/(2 -11 10) (Σ75)", "guest": "C", "series": ["C at the asymmetric 52.2° boundary (3 -4 0)/(2 -11 10) (Σ75) of Mo (bcc)", "5.37 guests per nm² at the asymmetric 52.2° boundary (3 -4 0)/(2 -11 10) (Σ75) of Mo (bcc)"], "method_of_the_energies": "Plane-wave PAW DFT in our DFT code, at 0 K, without vibrations or spin–orbit coupling. The periodic cell has 310 atoms, and two boundaries about 16 Å apart, which an inversion makes alike. r²SCAN relaxed its atoms (to 0.015 eV/Å, on a coarser mesh, and without the program's test for saddles) and its third vector. The energies are single points on a mesh of 14 k-points in the whole zone, in a single layer along the normal, with a Gaussian smearing of 0.15 eV extrapolated to none, and with the search for lower electronic states on. Those in PBEsol and RPBE are on r²SCAN's structures, scaled evenly to each method's own bulk volume. The plane waves fade out smoothly around 540 eV in r²SCAN, 510 eV in PBEsol and 510 eV in RPBE. The segregation energy is the mean cost of moving a guest to the boundary from the perfect crystal, so a negative one favours the boundary. In the perfect crystal the guest has the lowest of 2 forms that r²SCAN relaxed, in holes that a learned potential proposed or in an atom's place. That cell is fixed, and has 144 sites and 64 k-points. Any of the host's atoms that are gained or lost count at the bulk's energy. The clean boundary has the same cutoffs and k-points.", "method_of_the_resistance": "Landauer transmission at zero bias between two semi-infinite perfect crystals, from plane-wave PAW DFT in our DFT code, in r²SCAN, PBEsol and LAK (the meta-GGA of Lebeda, Aschebrock and Kümmel), all on one structure. The junction's potential comes from a slab of 444 atoms, with about 15 Å or more of each crystal, k-points that span 38 Å or more, a Gaussian smearing of 0.1 eV and no search for lower electronic states. Each crystal's potential comes from a bulk run of its own. The plane waves fade out smoothly around 540 eV in r²SCAN, 510 eV in PBEsol and 570 eV in LAK. The conductance per area, G, is averaged over the electrons' energies at 300 K, with the atoms at rest, and is summed over 32 inequivalent k-points in r²SCAN, on a fixed mesh of 10×6. With G₁ and G₂ the perfect crystals' ballistic conductances, the specific resistance is 1/G − (1/G₁ + 1/G₂)/2, a formula that takes the arriving electrons' directions to be randomised. 1 fΩ m² is 10⁻¹⁵ Ω m². The junction is one boundary of the periodic cell, cut midway to the next on each side, and not relaxed again. The program's second, refined self-consistent run was left out.", "structure_found_by": "The clean boundary is the lowest that r²SCAN relaxed after a search on learned potentials. Each of its repeats was given 8 guests. 2 independent searches, and one more from their best, made 2,683 trials on the learned NEP89 and PET-MAD-XS, many with annealing, that varied the guests' places and the host's atoms. The learned PET-MAD ranked the best, and another learned potential annealed the lowest again. r²SCAN relaxed 12 candidates, and this is the lowest that ended soundly, as the relaxation's mesh ranked them. No larger repeat was tried, and the search kept the boundary to a layer about 10 Å thick. The host could rebuild, so the added resistance includes any change of the host's own form, and the segregation energy any gain that the clean boundary's search had missed.", "tests": "For three lone O and C atoms at such boundaries in Ru and Cu, finer meshes at the boundary changed the segregation energy by at most 0.025 eV (2.5%). A finer sum over k-points, with 15 Å of each crystal in place of 11, changed the added resistance by at most 3% of itself. Thicker grains weren't tested with a guest. Without one, grains about 1.7 times as thick changed the resistance by 7% in MoSi2, by 4% in Cu and by under 2% in seven other conductors. On 15 ordered grain boundaries in 11 conductors, 25 Å of each crystal in the slab changed the resistance by at most 0.5%. As a second code, SIESTA with TBtrans repeated 21 of our smaller general boundaries and faults in PBEsol, on the same structures and by the same formula. Of those, 9 had guests, and all were drawn at random. Our DFT code's whole resistance differed from SIESTA's by a median 0.9%, and by at most 19%.", "lab_check": "We found no usable measurement of what a known amount of an impurity adds to a boundary's resistance. On elemental metals' clean boundaries this method missed its lab check, as in earlier studies, since real polycrystals resisted up to several times as much. These energies haven't been compared with measurements.", "geometry": {"chosen": "At random, from the boundaries with unlike planes on the two sides that fit a small periodic cell, are turned by over 15° and lie over 10° from a symmetric one, leaving out those near Σ3 to Σ11. It stands for a general boundary, but isn't a draw from a real film's.", "lower grain": {"plane": "(3 -4 0)", "along_x": "[0 0 -1]"}, "upper grain": {"plane": "(2 -11 10)", "along_x": "[-1 -2 -2]"}, "disorientation_deg": 52.2, "that_smallest_equivalent_rotation's_axis_from_the_boundary's_normal_deg": 90, "sigma": 75, "largest_strain_of_either_grain_in_the_plane_percent": 0.0, "r²SCAN_lattice_constants_A": [3.151, 3.151, 3.151]}, "guests_per_nm2": 5.37, "segregation_energy_eV": {"r²SCAN": -2.04, "PBEsol": -2.06, "RPBE": -1.85}, "resistance": {"r²SCAN": {"specific_resistance_fOhm_m2": 1.17, "conductance_per_fOhm_m2": 0.4945, "perfect_crystal's_ballistic_conductance_per_fOhm_m2": {"lower grain": 1.19, "upper grain": 1.17}, "percent_of_channels_reflected": {"lower grain": 58.3, "upper grain": 57.7}, "percent_that_must_reflect_for_want_of_a_channel_at_the_same_wavevector_of_this_cell": {"lower grain": 6.0, "upper grain": 4.0}, "change_in_the_resistance_on_every_other_k_point_percent": -0.9}, "PBEsol": {"specific_resistance_fOhm_m2": 1.11, "conductance_per_fOhm_m2": 0.5168, "perfect_crystal's_ballistic_conductance_per_fOhm_m2": {"lower grain": 1.22, "upper grain": 1.21}, "percent_of_channels_reflected": {"lower grain": 57.8, "upper grain": 57.2}, "percent_that_must_reflect_for_want_of_a_channel_at_the_same_wavevector_of_this_cell": {"lower grain": 5.0, "upper grain": 4.0}, "change_in_the_resistance_on_every_other_k_point_percent": -0.9}, "LAK": {"specific_resistance_fOhm_m2": 1.25, "conductance_per_fOhm_m2": 0.4694, "perfect_crystal's_ballistic_conductance_per_fOhm_m2": {"lower grain": 1.15, "upper grain": 1.13}, "percent_of_channels_reflected": {"lower grain": 59.0, "upper grain": 58.4}, "percent_that_must_reflect_for_want_of_a_channel_at_the_same_wavevector_of_this_cell": {"lower grain": 6.0, "upper grain": 4.0}, "change_in_the_resistance_on_every_other_k_point_percent": -0.8}}, "its_range_across_methods_as_percent_of_their_mean": 11.7, "resistivity_that_one_such_boundary_across_a_line_every_10_nm_would_add_uOhm_cm": {"r²SCAN": 11.7, "PBEsol": 11.1, "LAK": 12.5}, "the_clean_boundary": {"r²SCAN_energy_J_m2": 2.03, "specific_resistance_fOhm_m2": {"r²SCAN": 0.945, "PBEsol": 0.906, "LAK": 0.999}}, "added_resistance": {"fOhm_m2": {"r²SCAN": 0.229, "PBEsol": 0.206, "LAK": 0.252}, "as_percent_of_the_clean": {"r²SCAN": 24.2, "PBEsol": 22.8, "LAK": 25.2}, "agreement": "Every method has the resistance rise.", "fOhm_m2_on_every_other_k_point": {"r²SCAN": 0.221, "PBEsol": 0.196, "LAK": 0.244}}, "the_boundary": {"about": "In r²SCAN, against the perfect crystal with as many atoms. An atom is disturbed if its dozen or so nearest neighbours lie, as a root mean square, over 0.27 Å from their places on either side. Those counts, the distances and the holes are of the host's atoms alone. A guest's neighbours reach to 1.25 times its shortest bond to another element, allowing for the atoms' sizes.", "guests": [{"height_over_the_boundary's_plane_A": 1.1, "neighbours_A": [["Mo", 2.16], ["Mo", 2.18], ["Mo", 2.23], ["Mo", 2.29], ["Mo", 2.3], ["Mo", 2.31], ["Mo", 2.34]], "Voronoi_volume_A3": 10.8, "Bader_charge_e": -1.49}, {"height_over_the_boundary's_plane_A": -0.7, "neighbours_A": [["Mo", 2.15], ["Mo", 2.15], ["Mo", 2.18], ["Mo", 2.2], ["Mo", 2.22], ["Mo", 2.24]], "Voronoi_volume_A3": 10.7, "Bader_charge_e": -1.5}, {"height_over_the_boundary's_plane_A": -0.5, "neighbours_A": [["Mo", 2.14], ["Mo", 2.16], ["Mo", 2.28], ["Mo", 2.33], ["Mo", 2.36], ["Mo", 2.39], ["Mo", 2.42]], "Voronoi_volume_A3": 11.0, "Bader_charge_e": -1.46}, {"height_over_the_boundary's_plane_A": 1.0, "neighbours_A": [["Mo", 2.11], ["Mo", 2.16], ["Mo", 2.18], ["Mo", 2.22], ["Mo", 2.37], ["Mo", 2.38], ["Mo", 2.42]], "Voronoi_volume_A3": 10.3, "Bader_charge_e": -1.52}, {"height_over_the_boundary's_plane_A": -1.4, "neighbours_A": [["Mo", 2.04], ["Mo", 2.08], ["Mo", 2.11], ["Mo", 2.14], ["Mo", 2.23], ["Mo", 2.24]], "Voronoi_volume_A3": 10.0, "Bader_charge_e": -1.56}, {"height_over_the_boundary's_plane_A": -0.3, "neighbours_A": [["Mo", 2.17], ["Mo", 2.17], ["Mo", 2.18], ["Mo", 2.2], ["Mo", 2.21], ["Mo", 2.22]], "Voronoi_volume_A3": 10.9, "Bader_charge_e": -1.52}, {"height_over_the_boundary's_plane_A": -1.4, "neighbours_A": [["Mo", 2.05], ["Mo", 2.12], ["Mo", 2.15], ["Mo", 2.17], ["Mo", 2.18], ["Mo", 2.22]], "Voronoi_volume_A3": 10.1, "Bader_charge_e": -1.57}, {"height_over_the_boundary's_plane_A": -1.8, "neighbours_A": [["Mo", 2.04], ["Mo", 2.06], ["Mo", 2.15], ["Mo", 2.15], ["Mo", 2.22], ["Mo", 2.23]], "Voronoi_volume_A3": 9.9, "Bader_charge_e": -1.55}], "the_guest_in_the_bulk": {"sort": "an added atom", "neighbours_A": [["Mo", 1.95], ["Mo", 1.95], ["Mo", 2.18], ["Mo", 2.18], ["Mo", 2.18], ["Mo", 2.18]], "Voronoi_volume_A3": 9.2, "Bader_charge_e": -1.56}, "with_the_guests": {"repeat's_area_A2": 148.9, "excess_volume_A3_per_A2": 0.41, "disturbed_atoms_per_nm2": 36.3, "thickness_of_their_layer_A": 6.3, "change_in_pairs_within_3.8_A_per_nm2": {"Mo–Mo": -14.1}, "shortest_distances_A": {"Mo–Mo": {"here": 2.47, "in_the_bulk": 2.73}}, "roomiest_hole's_distance_to_its_atoms_A": {"here": 2.23, "in_the_bulk": 1.76}}, "clean": {"repeat's_area_A2": 148.9, "excess_volume_A3_per_A2": 0.23, "disturbed_atoms_per_nm2": 31.6, "thickness_of_their_layer_A": 5.2, "change_in_pairs_within_3.8_A_per_nm2": {"Mo–Mo": -7.4}, "shortest_distances_A": {"Mo–Mo": {"here": 2.39, "in_the_bulk": 2.73}}, "roomiest_hole's_distance_to_its_atoms_A": {"here": 2.23, "in_the_bulk": 1.76}}}, "structure": {"repeat_in_the_plane_A": [[9.4523, 0.0, 0.0], [-3.1508, 15.7539, 0.0]], "lower_crystal": {"fills_the_heights_below_A": -0.158, "vectors_A": [[-3.1508, 0.0, 0.0], [0.0, -15.7539, 0.0], [1.5754, -2.2055, 0.3151]], "atoms_A": [["Mo", 1.575, 7.877, 0.0]]}, "atoms_between_A": [["Mo", 1.572, 7.875, 0.0], ["Mo", 4.729, 7.879, 0.0], ["Mo", -1.575, 7.877, 0.0], ["Mo", 0.017, 5.675, 0.324], ["Mo", 6.317, 5.679, 0.332], ["Mo", 3.168, 5.676, 0.339], ["Mo", 7.906, 3.465, 0.647], ["Mo", 1.603, 3.473, 0.648], ["Mo", 4.745, 3.462, 0.655], ["Mo", 0.01, 1.251, 0.947], ["Mo", 6.308, 1.251, 0.947], ["Mo", 3.161, 1.257, 0.949], ["Mo", 4.708, 14.799, 1.251], ["Mo", 1.56, 14.8, 1.254], ["Mo", -1.592, 14.801, 1.259], ["Mo", -0.032, 12.617, 1.554], ["Mo", 6.271, 12.618, 1.562], ["Mo", 3.12, 12.614, 1.565], ["Mo", 1.548, 10.434, 1.839], ["Mo", -1.608, 10.413, 1.86], ["Mo", 4.698, 10.421, 1.872], ["Mo", -0.013, 8.179, 2.186], ["Mo", 3.175, 8.183, 2.206], ["Mo", 6.295, 8.183, 2.223], ["Mo", 7.905, 5.987, 2.554], ["Mo", 1.61, 6.0, 2.563], ["Mo", 4.76, 5.993, 2.573], ["Mo", 6.337, 3.791, 2.821], ["Mo", 0.061, 3.811, 2.837], ["Mo", 3.181, 3.809, 2.857], ["Mo", 1.606, 1.552, 3.13], ["Mo", 7.895, 1.509, 3.134], ["Mo", 4.749, 1.519, 3.137], ["Mo", -0.019, 15.091, 3.483], ["Mo", 6.277, 15.102, 3.484], ["Mo", 3.134, 15.089, 3.5], ["Mo", -1.628, 12.941, 3.783], ["Mo", 1.511, 12.95, 3.787], ["Mo", 4.68, 12.981, 3.809], ["Mo", -0.071, 10.787, 4.039], ["Mo", 6.227, 10.768, 4.048], ["Mo", 3.107, 10.762, 4.063], ["Mo", 1.609, 8.627, 4.225], ["Mo", -1.615, 8.552, 4.332], ["Mo", 4.708, 8.563, 4.407], ["Mo", 7.935, 3.939, 4.931], ["Mo", 6.382, 6.299, 4.953], ["Mo", 4.815, 3.968, 4.965], ["Mo", 0.059, 6.262, 4.976], ["Mo", 3.247, 6.334, 4.983], ["Mo", 1.663, 4.062, 5.09], ["Mo", 0.066, 1.867, 5.22], ["Mo", 3.192, 1.864, 5.261], ["Mo", 6.344, 1.841, 5.274], ["Mo", -1.588, 15.379, 5.74], ["Mo", 1.523, 15.397, 5.845], ["C", 1.626, 7.414, 5.894], ["Mo", 4.609, 15.359, 6.006], ["Mo", 2.954, 13.14, 6.039], ["Mo", 6.151, 13.245, 6.069], ["Mo", -0.176, 13.188, 6.147], ["Mo", 1.388, 11.042, 6.228], ["Mo", 4.57, 11.113, 6.235], ["Mo", -1.741, 11.102, 6.252], ["C", 7.998, 5.511, 6.287], ["Mo", -0.07, 8.792, 6.33], ["C", 4.847, 5.59, 6.329], ["Mo", 6.277, 8.871, 6.494], ["Mo", 3.095, 8.861, 6.708], ["C", 0.049, 0.518, 6.981], ["C", 3.245, 0.508, 7.187], ["Mo", 3.399, 4.32, 7.293], ["Mo", 6.448, 4.519, 7.318], ["Mo", 8.028, 2.084, 7.345], ["Mo", 0.093, 4.295, 7.345], ["Mo", 1.689, 1.989, 7.384], ["Mo", 4.882, 2.08, 7.39], ["C", 3.014, 14.838, 7.395], ["Mo", 1.752, 6.383, 7.651], ["Mo", 4.825, 7.075, 7.745], ["Mo", -1.232, 6.876, 7.783], ["Mo", 2.653, 11.267, 8.508], ["Mo", 1.023, 9.089, 8.524], ["Mo", -1.599, 9.715, 8.534], ["Mo", 5.213, 10.324, 8.548], ["Mo", 4.241, 13.417, 8.556], ["Mo", 6.795, 12.581, 8.593], ["Mo", -0.047, 11.919, 8.6], ["Mo", 1.431, 14.088, 8.675], ["C", 6.596, 7.886, 8.676], ["Mo", -1.145, 14.89, 8.744], ["C", 2.869, 7.863, 8.751], ["Mo", 5.719, 15.634, 8.931], ["Mo", 6.215, 0.495, 9.084], ["Mo", 3.424, 1.278, 9.378], ["Mo", 7.514, 2.955, 9.607], ["Mo", 0.648, 2.193, 9.64], ["Mo", 4.92, 3.569, 9.697], ["Mo", 2.272, 4.237, 9.729], ["Mo", -0.327, 5.109, 9.842], ["Mo", 6.481, 5.835, 9.884], ["Mo", 3.834, 6.412, 10.07], ["Mo", 1.287, 7.163, 10.287], ["Mo", -1.245, 7.97, 10.409], ["Mo", 5.625, 8.667, 10.466], ["Mo", 3.046, 9.362, 10.481], ["Mo", 0.414, 10.231, 10.708], ["Mo", 7.234, 10.956, 10.777], ["Mo", 4.609, 11.643, 10.798], ["Mo", 2.006, 12.417, 10.864], ["Mo", -0.666, 13.152, 10.935], ["Mo", 6.167, 13.858, 11.02], ["Mo", 3.53, 14.588, 11.107], ["Mo", 0.88, 15.304, 11.242], ["Mo", 1.359, 0.271, 11.41], ["Mo", 8.146, 1.0, 11.525], ["Mo", 5.524, 1.75, 11.626], ["Mo", 2.876, 2.473, 11.779], ["Mo", 0.229, 3.248, 11.912], ["Mo", 7.073, 3.975, 11.974], ["Mo", 4.457, 4.676, 12.076], ["Mo", 1.824, 5.407, 12.198], ["Mo", -0.798, 6.165, 12.317], ["Mo", 6.047, 6.886, 12.404], ["Mo", 3.458, 7.631, 12.512], ["Mo", 0.858, 8.387, 12.641], ["Mo", -1.769, 9.14, 12.742], ["Mo", 5.065, 9.874, 12.829], ["Mo", 2.481, 10.605, 12.911], ["Mo", -0.147, 11.364, 13.024], ["Mo", 6.669, 12.102, 13.104], ["Mo", 4.045, 12.819, 13.176], ["Mo", 1.418, 13.548, 13.277], ["Mo", -1.226, 14.283, 13.389], ["Mo", 5.572, 15.002, 13.495], ["Mo", 2.932, 15.73, 13.613], ["Mo", 3.454, 0.704, 13.734], ["Mo", 0.801, 1.433, 13.85], ["Mo", 7.618, 2.17, 13.96], ["Mo", 4.996, 2.903, 14.062], ["Mo", 2.374, 3.632, 14.183], ["Mo", -0.261, 4.376, 14.294], ["Mo", 6.566, 5.11, 14.391], ["Mo", 3.955, 5.846, 14.492], ["Mo", 1.345, 6.59, 14.601], ["Mo", -1.272, 7.333, 14.703], ["Mo", 5.566, 8.072, 14.808], ["Mo", 2.964, 8.817, 14.91], ["Mo", 0.349, 9.558, 15.013], ["Mo", 7.173, 10.3, 15.11], ["Mo", 4.554, 11.037, 15.206], ["Mo", 1.94, 11.774, 15.311], ["Mo", -0.692, 12.508, 15.413], ["Mo", 6.123, 13.239, 15.522], ["Mo", 3.49, 13.968, 15.627], ["Mo", 0.857, 14.695, 15.737], ["Mo", -1.787, 15.423, 15.849]], "upper_crystal": {"fills_the_heights_above_A": 15.901, "vectors_A": [[-9.4523, 0.0, 0.0], [3.1508, -15.7539, 0.0], [-2.6256, 0.7352, 0.105]], "atoms_A": [["Mo", 1.364, -0.331, 15.849]]}}, "run_times": ["search for the boundary's low forms, on the learned potentials NEP89, PET-MAD-XS and PET-MAD, 3 runs: 4,777 to 4,840 s each on 32 vCPUs (AMD EPYC).", "anneals by molecular dynamics, and relaxations with a learned potential, and not DFT (310 atoms): 467 s on one shared H100.", "r²SCAN relaxation of a form of the boundary, in our DFT code, 12 runs (310 atoms): 23 to 37 s each on one H200.", "r²SCAN single points of the grains' perfect crystals, in our DFT code, 2 runs (1 atoms): 7 to 11 s each on one H200.", "r²SCAN relaxation of the clean boundary, in our DFT code (294 atoms): 13 s on one H200.", "relaxations of the guest in the perfect crystal's holes, on the learned potential PET-MAD (145 atoms): 44 s on 32 vCPUs (AMD EPYC).", "r²SCAN relaxation of the guest in the perfect crystal, in our DFT code, 2 runs (144 to 145 atoms): 14 to 24 s each on one H200.", "r²SCAN single point of the perfect supercell, in our DFT code, 2 runs (144 atoms): 8 to 79 s each on one H200.", "r²SCAN single point of the guest in the perfect crystal, in our DFT code (145 atoms): 89 s on one H200.", "PBEsol relaxation of the bulk, in our DFT code (1 atoms): 7 s on 16 vCPUs (AMD EPYC).", "PBEsol single point of the guest in the perfect crystal, in our DFT code (145 atoms): 55 s on one H200.", "PBEsol single point of the perfect supercell, in our DFT code (144 atoms): 38 s on one H200.", "RPBE relaxation of the bulk, in our DFT code (1 atoms): 9 s on 16 vCPUs (AMD EPYC).", "RPBE single point of the guest in the perfect crystal, in our DFT code (145 atoms): 60 s on one H100.", "RPBE single point of the perfect supercell, in our DFT code (144 atoms): 38 s on one H200.", "r²SCAN single point of the bicrystal with its guests, in our DFT code (310 atoms): 171 s on one H200.", "PBEsol single point of the bicrystal with its guests, in our DFT code (310 atoms): 91 s on one H200.", "PBEsol single points of the grains' perfect crystals, in our DFT code (1 atoms): 12 s on one H200.", "RPBE single point of the bicrystal with its guests, in our DFT code (310 atoms): 93 s on one H200.", "RPBE single points of the grains' perfect crystals, in our DFT code (1 atoms): 12 s on one H200.", "r²SCAN single point of the bicrystal, in our DFT code (294 atoms): 154 s on one H200.", "PBEsol single point of the bicrystal, in our DFT code (294 atoms): 83 s on one H200.", "RPBE single point of the bicrystal, in our DFT code (294 atoms): 97 s on one H100.", "r²SCAN transmission in our DFT code, 2 runs (436 to 444 atoms): 512 to 521 s each on one H200.", "PBEsol transmission in our DFT code, 2 runs (436 to 444 atoms): 451 to 453 s each on one H200.", "LAK transmission in our DFT code, 2 runs (436 to 444 atoms): 575 to 591 s each on one H200.", "r²SCAN relaxation of the boundary with its guests taken out again, in our DFT code (294 atoms): 34 s on one H200."]}